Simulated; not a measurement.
{"formula": "K4SnO4", "space_group": "P-1", "property": "self-trapping of a carrier as a small polaron", "of": {"carrier": "electron"}, "method": {"name": "r²SCAN supercell at one k-point, searched from several distortions in PBEsol, with the carrier's self-interaction avoided by taking its energy from an orbital of the distorted, neutral cell and its forces from a run with a twentieth of it, and corrected for the cell's size", "program": "VASP 6.6.1, with our DFT code for the permittivities, and pydefect 0.10.1 for the correction", "known_error": "In 34 cases in oxides and halides, of which only three were free holes, it agreed with measurement on whether a carrier traps itself."}, "notes": ["A starting distortion around a single atom was calculated for K and Sn, and for no other element. A lower state may have been missed, since the starting structures covered three of the four sites of K.", "The values leave out spin–orbit coupling.", "The remaining notes are on the crystal's structure and ground state.", "The gap in r²SCAN is typically 20 to 30% too narrow, by our tests."], "structure": {"cell": {"a": 6.502, "b": 6.516, "c": 9.736, "alpha": 71.77, "beta": 79.76, "gamma": 67.15}, "sites": [["K", "2i", 0.2224, 0.4604, 0.1157], ["K", "2i", 0.2417, 0.2622, 0.5258], ["K", "2i", 0.2573, 0.9129, 0.3314], ["K", "2i", 0.2746, 0.0112, 0.9409], ["Sn", "2i", 0.2785, 0.6549, 0.7467], ["O", "2i", 0.0327, 0.7964, 0.8787], ["O", "2i", 0.1324, 0.66, 0.585], ["O", "2i", 0.4641, 0.3419, 0.8544], ["O", "2i", 0.4679, 0.8468, 0.6921]], "relaxed_in": "r²SCAN", "starting_structure": "a measured one from the Crystallography Open Database"}, "values": {"trapping_energy_eV": 0.0}, "ground_state": {"method": "r²SCAN", "program": "our DFT code", "energy_above_hull_meV_per_atom": 0, "magnetic_order": "none"}, "notes_on_the_results": {"notes": ["The supercell has 54 atoms, and its images lie 10.7 Å apart. In that cell, at one mean-value k-point, away from Γ, VASP relaxed five starting distortions with PBEsol, and then with r²SCAN the lowest that stayed localised and the likeliest that didn't. In r²SCAN, at that k-point, the undistorted cell's lowest empty orbital is 54% on K, 35% on O and 11% on Sn, counting only what lies within spheres about the atoms, which would miss much of it if it is s-like. The electron's level is the energy of the lowest empty orbital of the distorted, neutral cell.", "A localised electron is only metastable, and costs 0.07 eV more than a free one at the conduction-band bottom. So the trapping energy is given as 0, though that cost is within this method's error. Its level lies 1.45 eV below that edge, and the distortion costs 1.52 eV.", "24% of its orbital is on one Sn, with 49% in all on three O nearby. The Sn's 4 bonds to O, of 1.98 Å, lengthen by between 0.06 and 0.13 Å. The Sn moves 0.28 Å relative to those neighbours.", "These energies already include pydefect's correction for the cell's small size, mostly for the ions' polarisation beyond it. It lowers the electron's energy by 0.41 eV and deepens its level by 0.86 eV, but those parts depend on the supercell, and only the totals belong to the crystal. The correction uses a high-frequency permittivity of 2.7, and a static permittivity of 6.7 to 8.1 by axis."]}, "run_times": {"this_property": ["Our DFT code, r²SCAN single point (18 atoms, 32 k-points): 11 s on 4 vCPUs (AMD EPYC 9R14).", "Our DFT code, r²SCAN DFPT Γ-point phonons, permittivity and Born charges with their ground state (18 atoms, 32 k-points, further k-points of its own for the field's response): 52 s on 16 vCPUs (AMD EPYC).", "pydefect, finite-size charge corrections, 2 runs: 2 to 4 s each on 4 vCPUs (Intel Xeon)."]}}